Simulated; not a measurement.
{"material": "amorphous SiO₂/largely crystalline HfO₂ with an oxide layer of 50% Al and 50% Ta", "family": "dipole layers between amorphous silica and largely crystalline hafnia", "design": {"dopant": "Ta", "codopant": "Al", "share": 50}, "added_cations_1e14_per_cm2": {"Al": 3.63, "Ta": 3.63}, "method": "Learned potentials made this structure. NEP89 quenched the two films, and PET-MAD relaxed them, and then, with every mass set to 25 u, melted the middle of the stack at 5000 K, held it at 3200 K for 4.5 ps, cooled it to 1400 K in 9 ps and then to 100 K, and relaxed it. r²SCAN at 500 eV (PAW, Γ point, dipole correction) then relaxed it for up to 12 steps, towards 0.12 eV/Å. Atoms tagged 0 stayed where the potentials put them, and those tagged 2 moved as one body. The undoped stacks' and crystalline oxides' values were calculated beforehand in the DFT code, with the same PAW files. A threshold shift is the vacuum step of a blank, which is the same stack with a layer of HfO₂, less this stack's.", "check_against_measurements": "This method missed its check: for six elements, differences between mean shifts were 0.32 V off, where 0.25 was allowed and predicting no change gives 0.44. That supports a large change's direction, and not its size. The other quantities are unchecked. Measured with Al alone, in other stacks: +40 mV for each 10¹⁴/cm² (Suarez-Segovia et al., IEEE Electron Device Letters), and +0.12 V for 0.56 nm of its oxide (Zheng et al., IEEE Transactions on Electron Devices, 2022).", "limits": "There is no silicon channel, gate metal or fixed charge, and the layer was put at the interface by hand. The potentials have no explicit long-range electrostatics. PET-MAD's energies favour large dipoles more than r²SCAN's do, so it probably exaggerates differences between layers. The slab's free faces can set its gap. The melt's height is fixed by an assumed volume for each oxide, which the added thickness mostly repeats.", "note": "This is one small glass. Its step scatters from glass to glass by 0.6 to 1.2 V, depending on the layer, so only the mean of many is a prediction. A state's shares are as the DFT code divides it among the atoms, and another division would give other shares.", "zero_of_the_shifts": "The blank only adds HfO₂ to HfO₂, which should shift nothing, yet its vacuum step lies 0.26 ± 0.05 V from that of the stack with no layer, for an unknown cause. So the zero of these shifts is unsure by about that much, and those from the blank were mostly more negative than the measured ones.", "threshold_shift_of_all_cells_V": {"mean": 0.101, "standard_error": 0.066, "cells": 125, "mean_from_the_stack_with_no_layer": 0.368}, "r2SCAN": {"vacuum_step_hafnia_less_silica_eV": -2.465, "slab_gap_eV": 3.435, "highest_filled_state_shares": {"O": 0.95, "Si": 0.04, "Hf": 0.0, "Ta": 0.0, "Al": 0.01}, "lowest_empty_state_shares": {"O": 0.39, "Si": 0.0, "Hf": 0.21, "Ta": 0.4, "Al": 0.0}, "threshold_shift_V": 0.775, "largest_force_left_eV_per_angstrom": 0.053, "dopants": {"Al": {"effective_coordination_number": 4.13, "oxygen_bond_angstrom": 1.798, "share_of_its_oxygens_on_Si": 0.29, "share_of_its_oxygens_on_Hf": 0.59}, "Ta": {"effective_coordination_number": 4.82, "oxygen_bond_angstrom": 1.92, "share_of_its_oxygens_on_Si": 0.25, "share_of_its_oxygens_on_Hf": 0.7}}, "Si_O_Si_bridges": 42, "oxygens_on_one_Si": 12, "O_O_bonds": 0}, "structure_from_the_learned_potentials": {"cell_angstrom": [10.5, 10.5, 29.0], "elements": "O O O O O O O O O Si O O Si Si O Si Si Si O O O O O O O Si O O O O O Si O O O O O O O O O O Si Si Si O Si O O O Si O O O Si Si O O Si Si Si O Si O Si Si O O Si O Si Si O Hf O O O O O O O Hf Hf O O O Hf Hf O Hf O O O Hf Hf O Hf O O O Hf O O O O O O Hf O O O O Hf O O Hf O Hf Hf O O O O Hf O Hf O O O O O Hf O Hf Hf O Hf Hf O Hf O Hf O O O O O Ta O Al O Al O O Ta O O Ta Al Ta O O O O O O O Al", "tags": "100100010010101110101101110110001101111000110010000000101110111110110000222121121221112121122211111112121211212221111122122112111222221221222122111111111111111111111111", "positions_angstrom": [[1.45, 1.97, 10.204], [7.977, 2.748, 6.829], [0.426, 9.484, 7.412], [0.39, 10.493, 11.975], [2.584, 2.646, 5.702], [4.185, 0.449, 6.163], [9.515, 9.741, 5.225], [1.796, 5.833, 9.936], [2.039, 4.202, 7.728], [7.746, 1.691, 8.025], [1.85, 9.886, 9.814], [6.371, 1.012, 7.568], [2.348, 0.916, 9.443], [0.568, 9.525, 5.785], [5.914, 4.585, 13.727], [5.426, 5.465, 9.552], [1.39, 6.347, 11.419], [9.56, 9.828, 8.199], [7.056, 9.324, 9.849], [1.297, 8.131, 5.288], [8.385, 6.206, 10.077], [3.913, 0.924, 10.028], [8.597, 4.931, 5.588], [8.592, 8.288, 11.769], [7.604, 2.198, 9.55], [1.41, 4.103, 13.49], [0.085, 3.268, 6.2], [8.069, 5.98, 12.716], [6.453, 7.374, 14.156], [8.351, 9.051, 7.444], [9.152, 0.88, 8.029], [5.559, 10.349, 6.821], [4.451, 2.83, 12.762], [10.33, 6.174, 11.635], [2.138, 6.81, 7.464], [2.904, 10.123, 12.146], [9.604, 9.455, 9.753], [4.593, 8.911, 10.564], [1.975, 5.346, 12.59], [9.245, 4.48, 8.172], [2.243, 1.184, 7.854], [7.773, 6.522, 7.539], [8.848, 6.702, 11.52], [1.553, 9.552, 11.398], [9.147, 3.828, 6.664], [1.614, 5.299, 5.405], [5.672, 3.85, 12.303], [8.038, 7.598, 5.202], [1.598, 0.23, 5.452], [6.657, 4.666, 8.799], [1.607, 3.85, 6.21], [4.051, 5.562, 8.722], [10.165, 6.702, 6.568], [6.602, 9.758, 5.681], [8.057, 2.052, 11.113], [1.216, 6.734, 6.128], [10.33, 4.231, 14.009], [6.904, 0.671, 17.785], [5.689, 8.605, 9.425], [2.69, 1.112, 6.285], [7.898, 6.668, 14.162], [1.64, 7.937, 11.617], [8.343, 9.549, 10.794], [5.884, 7.019, 9.542], [4.196, 10.323, 11.198], [8.066, 5.465, 8.719], [5.262, 4.817, 11.052], [8.062, 0.456, 11.509], [8.619, 6.443, 6.166], [5.19, 9.317, 8.053], [2.451, 5.576, 8.476], [8.099, 9.102, 5.832], [5.53, 4.003, 21.98], [4.06, 7.503, 23.368], [2.765, 2.256, 23.743], [7.008, 2.214, 20.158], [5.207, 9.253, 23.793], [6.896, 5.725, 20.179], [1.628, 7.51, 18.265], [8.06, 4.004, 21.79], [5.277, 0.257, 12.346], [6.647, 5.753, 22.271], [1.396, 2.256, 22.268], [1.538, 2.389, 20.124], [4.555, 7.814, 18.743], [6.823, 4.356, 17.956], [1.397, 9.255, 22.266], [8.157, 0.579, 19.499], [10.458, 2.253, 23.794], [2.965, 7.342, 19.766], [7.991, 5.363, 15.209], [2.766, 9.258, 23.74], [2.764, 5.759, 23.742], [4.06, 0.503, 23.37], [7.938, 3.906, 19.597], [3.927, 10.322, 18.255], [5.576, 5.924, 18.511], [1.083, 0.581, 18.595], [4.63, 3.061, 15.608], [10.105, 5.224, 16.685], [9.098, 9.086, 16.085], [2.81, 7.505, 21.783], [4.162, 5.643, 19.992], [5.205, 5.752, 23.793], [1.9, 9.227, 20.096], [8.015, 5.756, 23.747], [7.722, 2.909, 15.805], [2.846, 10.183, 16.445], [0.28, 4.005, 21.981], [6.865, 9.472, 19.928], [0.281, 7.505, 21.98], [10.459, 9.255, 23.793], [9.311, 7.504, 23.373], [9.621, 9.122, 20.097], [9.35, 2.435, 19.107], [6.223, 4.428, 15.652], [6.936, 7.462, 18.35], [2.864, 0.793, 19.7], [4.059, 4.002, 23.371], [8.06, 0.504, 21.789], [1.608, 5.718, 20.109], [8.017, 2.256, 23.748], [8.062, 7.503, 21.789], [2.983, 3.971, 19.679], [9.284, 10.204, 17.953], [6.648, 2.255, 22.273], [5.488, 6.203, 16.397], [4.071, 2.332, 19.678], [7.001, 8.883, 16.383], [2.81, 0.505, 21.784], [5.532, 0.505, 21.981], [9.313, 0.503, 23.372], [0.282, 0.504, 21.977], [1.395, 5.756, 22.267], [0.401, 5.864, 18.343], [5.207, 2.254, 23.798], [6.648, 9.254, 22.27], [5.834, 9.332, 18.043], [5.534, 7.504, 21.98], [9.31, 4.004, 23.375], [8.016, 9.257, 23.746], [8.355, 7.441, 19.674], [2.808, 4.005, 21.786], [10.457, 5.755, 23.796], [9.352, 5.582, 19.554], [1.498, 2.65, 12.884], [3.212, 0.535, 14.706], [9.475, 3.866, 15.614], [6.053, 0.964, 14.945], [0.467, 2.313, 18.304], [9.686, 7.662, 17.989], [0.547, 1.768, 11.682], [2.176, 4.215, 14.978], [1.472, 3.933, 18.119], [3.021, 3.447, 16.459], [9.042, 7.687, 14.693], [10.384, 2.566, 16.576], [4.672, 1.266, 13.804], [5.725, 7.83, 15.618], [0.4, 9.222, 18.62], [2.591, 1.73, 16.982], [4.423, 8.891, 16.194], [3.906, 4.522, 17.767], [9.512, 2.577, 11.47], [0.946, 9.392, 16.587], [6.927, 2.884, 11.95], [8.725, 0.278, 15.35], [7.401, 1.142, 16.057]]}, "structure_after_r2SCAN": {"cell_angstrom": [10.5, 10.5, 29.0], "elements": "O O O O O O O O O Si O O Si Si O Si Si Si O O O O O O O Si O O O O O Si O O O O O O O O O O Si Si Si O Si O O O Si O O O Si Si O O Si Si Si O Si O Si Si O O Si O Si Si O Hf O O O O O O O Hf Hf O O O Hf Hf O Hf O O O Hf Hf O Hf O O O Hf O O O O O O Hf O O O O Hf O O Hf O Hf Hf O O O O Hf O Hf O O O O O Hf O Hf Hf O Hf Hf O Hf O Hf O O O O O Ta O Al O Al O O Ta O O Ta Al Ta O O O O O O O Al", "tags": "100100010010101110101101110110001101111000110010000000101110111110110000222121121221112121122211111112121211212221111122122112111222221221222122111111111111111111111111", "positions_angstrom": [[1.551, 2.048, 10.243], [7.977, 2.748, 6.829], [0.426, 9.484, 7.412], [0.522, 10.62, 12.066], [2.584, 2.646, 5.702], [4.185, 0.449, 6.163], [9.515, 9.741, 5.225], [1.799, 5.927, 9.933], [2.039, 4.202, 7.728], [7.746, 1.691, 8.025], [1.922, 9.969, 9.889], [6.371, 1.012, 7.568], [2.396, 0.985, 9.436], [0.568, 9.525, 5.785], [5.81, 4.726, 13.675], [5.433, 5.482, 9.529], [1.403, 6.509, 11.395], [9.56, 9.828, 8.199], [7.016, 9.438, 9.82], [1.297, 8.131, 5.288], [8.358, 6.161, 10.118], [3.993, 0.972, 9.926], [8.597, 4.931, 5.588], [8.455, 8.378, 11.731], [7.585, 2.221, 9.543], [1.29, 4.269, 13.469], [0.085, 3.268, 6.2], [8.065, 6.176, 12.786], [6.291, 7.659, 14.087], [8.351, 9.051, 7.444], [9.152, 0.88, 8.029], [5.559, 10.349, 6.821], [4.396, 2.9, 12.688], [10.333, 6.484, 11.589], [2.138, 6.81, 7.464], [3.086, 10.317, 12.164], [9.599, 9.489, 9.767], [4.591, 8.911, 10.544], [1.897, 5.479, 12.567], [9.245, 4.48, 8.172], [2.243, 1.184, 7.854], [7.773, 6.522, 7.539], [8.796, 6.81, 11.51], [1.667, 9.68, 11.477], [9.147, 3.828, 6.664], [1.614, 5.299, 5.405], [5.659, 3.921, 12.286], [8.038, 7.598, 5.202], [1.598, 0.23, 5.452], [6.657, 4.666, 8.799], [1.607, 3.85, 6.21], [4.051, 5.562, 8.722], [10.165, 6.702, 6.568], [6.602, 9.758, 5.681], [8.057, 2.132, 11.1], [1.216, 6.734, 6.128], [10.196, 4.426, 13.933], [6.561, 1.116, 17.664], [5.704, 8.614, 9.406], [2.69, 1.112, 6.285], [7.771, 7.022, 14.138], [1.794, 8.068, 11.69], [8.306, 9.643, 10.761], [5.909, 7.036, 9.521], [4.339, 10.388, 11.081], [8.066, 5.465, 8.719], [5.248, 4.868, 11.032], [8.105, 0.541, 11.506], [8.619, 6.443, 6.166], [5.19, 9.317, 8.053], [2.451, 5.576, 8.476], [8.099, 9.102, 5.832], [5.204, 4.486, 21.907], [3.734, 7.986, 23.294], [2.439, 2.74, 23.669], [6.657, 2.694, 20.084], [4.881, 9.736, 23.72], [6.589, 6.196, 20.108], [1.323, 7.994, 18.184], [7.734, 4.488, 21.717], [5.423, 0.372, 12.192], [6.321, 6.236, 22.198], [1.07, 2.739, 22.194], [1.205, 2.86, 20.064], [4.239, 8.243, 18.646], [6.516, 4.806, 17.897], [1.071, 9.738, 22.192], [7.771, 1.066, 19.383], [10.132, 2.736, 23.721], [2.654, 7.817, 19.69], [7.818, 5.767, 15.248], [2.44, 9.741, 23.667], [2.438, 6.242, 23.668], [3.734, 0.986, 23.297], [7.616, 4.374, 19.525], [3.629, 10.712, 18.212], [5.236, 6.372, 18.446], [0.722, 1.041, 18.574], [4.489, 3.502, 15.878], [10.027, 5.663, 16.482], [8.86, 9.566, 15.993], [2.484, 7.988, 21.71], [3.857, 6.133, 19.991], [4.879, 6.236, 23.72], [1.588, 9.695, 20.034], [7.688, 6.239, 23.673], [7.485, 3.306, 15.761], [2.56, 10.565, 16.374], [-0.046, 4.489, 21.908], [6.542, 9.945, 19.845], [-0.045, 7.988, 21.907], [10.132, 9.738, 23.72], [8.985, 7.988, 23.3], [9.335, 9.517, 20.04], [9.009, 2.89, 19.07], [6.018, 4.827, 15.619], [6.625, 7.914, 18.272], [2.554, 1.264, 19.589], [3.733, 4.485, 23.298], [7.734, 0.988, 21.715], [1.279, 6.21, 20.026], [7.69, 2.74, 23.674], [7.736, 7.987, 21.715], [2.659, 4.47, 19.636], [8.939, 10.645, 17.893], [6.322, 2.738, 22.2], [5.228, 6.614, 16.321], [3.734, 2.819, 19.597], [6.757, 9.297, 16.278], [2.484, 0.988, 21.711], [5.206, 0.988, 21.908], [8.987, 0.986, 23.298], [-0.045, 0.988, 21.904], [1.069, 6.239, 22.194], [0.108, 6.329, 18.208], [4.881, 2.737, 23.724], [6.322, 9.737, 22.197], [5.533, 9.748, 17.914], [5.208, 7.987, 21.906], [8.984, 4.487, 23.301], [7.69, 9.74, 23.672], [8.043, 7.871, 19.578], [2.482, 4.488, 21.713], [10.131, 6.238, 23.722], [9.039, 6.004, 19.392], [1.433, 2.806, 12.9], [2.896, 0.842, 14.636], [9.27, 4.252, 15.535], [5.684, 1.309, 14.836], [0.147, 2.785, 18.324], [9.376, 8.102, 17.906], [0.564, 1.887, 11.672], [2.036, 4.457, 14.942], [1.176, 4.357, 18.084], [2.807, 3.821, 16.508], [8.859, 8.1, 14.654], [10.102, 2.987, 16.584], [4.404, 1.254, 13.55], [5.518, 8.205, 15.518], [0.074, 9.683, 18.572], [2.358, 2.087, 17.011], [4.203, 9.294, 16.096], [3.535, 5.087, 17.779], [9.524, 2.659, 11.41], [0.619, 9.863, 16.525], [6.941, 2.986, 11.95], [8.411, 0.729, 15.234], [7.06, 1.564, 15.929]]}, "run_times": ["melt and quench of 2 cells with the learned potential PET-MAD, 64 runs (168 atoms): 2,241 to 5,120 s each on 4 vCPUs (AMD EPYC, Intel Xeon).", "r²SCAN relaxation, 128 runs (168 atoms): 85 to 1,260 s each on 16 vCPUs (AMD EPYC, Intel Xeon).", "HSE06 single point, 3 runs (168 atoms): 426 to 1,190 s each on 16 vCPUs (AMD EPYC, Intel Xeon)."]}